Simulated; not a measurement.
{"formula": "C14H18Cl2N2O2", "space_group": "P-1", "property": "orbital make-up of the electronic states", "method": {"name": "r²SCAN+rVV10, with Löwdin's projections of the states", "program": "our DFT code", "known_error": "In our tests on 61 crystals, our DFT code and VASP agreed within 0.05 eV on a centre and 1 point on a share nine times in ten, but another choice of orbitals often changes a share by 10 to 60% of itself, and typically moves a centre by 0.1 eV, or by 0.3 for an early metal's d and 0.7 for a metal's p."}, "notes": ["Our DFT code projects the states on free atoms' orbitals, made orthogonal by Löwdin's method, and our own script averages over energy, so counts and shares are approximate.", "A shell's centre is the mean energy of the middle 80% of its filled states, over all its element's atoms, and its marks are the means around their 10% and 90% points. Its count includes its share of the bonds, so a formally empty shell has one too.", "Energies are from the valence-band top, and states are counted down to −12 eV. A shell may have gaps between its marks, so its centre is a mean and needn't be a level. Weight in a distant band can pull a mark far out, and the centre too.", "The shares of the highest filled and the lowest empty state are means over any states that are degenerate with them. Those within 0.3 eV can differ, since a flatter band nearby can outweigh that state.", "The rest of the states lies in shells that aren't named, such as most elements' outer s, or in no orbital, as between the atoms.", "The remaining notes are on the crystal's structure and ground state.", "In a crystal of molecules, the gap in r²SCAN+rVV10 was typically 35 to 45% narrower than by G₀W₀ in our tests."], "caution": "Some of these results are doubtful; see the notes after them.", "values": {"filled_shells": {"C 2p": {"electrons_per_atom": 2.7, "centre_eV": -5.26, "lower_mark_eV": -9.1, "upper_mark_eV": -1.9}, "H 1s": {"electrons_per_atom": 0.7, "centre_eV": -5.81, "lower_mark_eV": -10.0, "upper_mark_eV": -3.0}, "O 2p": {"electrons_per_atom": 4.7, "centre_eV": -3.38, "lower_mark_eV": -7.1, "upper_mark_eV": -1.0}, "N 2p": {"electrons_per_atom": 3.7, "centre_eV": -6.01, "lower_mark_eV": -10.5, "upper_mark_eV": -1.0}, "Cl 3p": {"electrons_per_atom": 5.2, "centre_eV": -2.8, "lower_mark_eV": -5.9, "upper_mark_eV": -1.8}}, "shares_within_0.3_eV_of_the_valence_band_top_percent": {"C 2p": 56, "N 2p": 27, "O 2p": 13, "H 1s": 1, "the rest": 2}, "shares_within_0.3_eV_of_the_conduction_band_bottom_percent": {"C 2p": 81, "O 2p": 9, "H 1s": 3, "the rest": 6}, "shares_of_the_highest_filled_state_percent": {"C 2p": 58, "N 2p": 27, "O 2p": 12, "the rest": 1}, "shares_of_the_lowest_empty_state_percent": {"C 2p": 80, "O 2p": 11, "H 1s": 3, "the rest": 6}}, "structure": {"cell": {"a": 5.084, "b": 6.743, "c": 10.247, "alpha": 99.83, "beta": 92.8, "gamma": 91.17}, "sites": [["C", "2i", 0.0018, 0.3397, 0.0707], ["C", "2i", 0.1365, 0.9527, 0.2888], ["C", "2i", 0.1914, 0.5152, 0.9109], ["C", "2i", 0.1943, 0.3555, 0.9801], ["C", "2i", 0.2029, 0.0931, 0.1947], ["C", "2i", 0.2325, 0.6221, 0.3622], ["C", "2i", 0.3089, 0.7697, 0.2743], ["H", "2i", 0.0221, 0.585, 0.3538], ["H", "2i", 0.0717, 0.0934, 0.7247], ["H", "2i", 0.1658, 0.0396, 0.3893], ["H", "2i", 0.1888, 0.8499, 0.8249], ["H", "2i", 0.2906, 0.6896, 0.1718], ["H", "2i", 0.3414, 0.5296, 0.8413], ["H", "2i", 0.3438, 0.2434, 0.964], ["H", "2i", 0.3423, 0.4842, 0.3435], ["H", "2i", 0.5155, 0.8172, 0.2955], ["O", "2i", 0.432, 0.1271, 0.1688], ["N", "2i", 0.0073, 0.8169, 0.8546], ["Cl", "2i", 0.3073, 0.7254, 0.5355]], "relaxed_in": "r²SCAN+rVV10", "starting_structure": "a measured one from the Crystallography Open Database"}, "ground_state": {"method": "r²SCAN+rVV10", "program": "our DFT code", "energy_above_hull_meV_per_atom": 190, "magnetic_order": "none"}, "notes_on_the_results": {"notes": ["What a shell has below the lowest energy that is counted, as in the 2s bands of N, O and F, is left out, so its count can be short. That limit may run through a band here, so the marks and centres of N 2p may depend on it.", "The remaining notes are on the crystal's structure and ground state.", "Its volume ends 6% smaller than in the measured structure from which it began. The calculation leaves out thermal and zero-point expansion."]}, "run_times": {"this_property": ["Our DFT code, r²SCAN+rVV10 single point with density of states (38 atoms, 60 k-points, 594-point k-mesh for the density of states): 43 s on 16 vCPUs (AMD EPYC)."]}}